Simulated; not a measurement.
{"formula": "C12H20CuN12Na2O18", "space_group": "P-1", "property": "effective masses", "method": {"name": "r²SCAN+rVV10 without spin–orbit coupling or phonons, as the bare bands' conductivity masses, averaged over each edge's carriers at 300 K", "program": "The DFT code and BoltzTraP2 26.3.1", "known_error": "We have no test on magnets or on bands as narrow as its electrons' and holes', whose masses depend strongly on the functional, and whose real carriers often hop as small polarons."}, "notes": ["A carrier's mass is the harmonic mean over directions.", "The distance to the next band is the least at one k-point, among the states within 0.1 eV of the edge.", "A density-of-states mass is that of one band with both spins which would hold as many carriers.", "The moments are held in their order, which a real crystal may have lost at 300 K. Another order, even of nearly the same energy, can halve or double a heavy mass.", "Values are capped at 50 mₑ. A heavier mass is only rough, and the interpolation's noise can make it far too light.", "Coordinates of k are in the reciprocal axes of the conventional cell.", "The remaining notes are on the crystal's structure and ground state.", "r²SCAN binds monovalent Cu in oxides too weakly against divalent Cu and the metal, by about 0.1 eV for each Cu atom in our test against measurement. So it makes Cu₂O unstable against CuO and Cu, though the real one is stable.", "Without a U, the gap in r²SCAN+rVV10 of a compound with moments on an open d shell can be several times too narrow.", "r²SCAN+rVV10 can choose the wrong magnetic order, or give one to a crystal that really has none."], "caution": "Some of these results are doubtful; see the notes after them.", "structure": {"cell": {"a": 6.538, "b": 10.339, "c": 10.349, "alpha": 61.78, "beta": 82.72, "gamma": 72.6}, "sites": [["Na", "2i", 0.2397, 0.4728, 0.5968], ["Cu", "1a", 0, 0, 0], ["C", "2i", 0.0526, 0.6703, 0.8022], ["C", "2i", 0.1034, 0.0859, 0.1984], ["C", "2i", 0.1012, 0.7091, 0.008], ["C", "2i", 0.3233, 0.9347, 0.6084], ["C", "2i", 0.4711, 0.2685, 0.1898], ["C", "2i", 0.4835, 0.6945, 0.6031], ["O", "2i", 0.004, 0.328, 0.6053], ["O", "2i", 0.0861, 0.5884, 0.7425], ["O", "2i", 0.1823, 0.6575, 0.1307], ["O", "2i", 0.2106, 0.9508, 0.2628], ["O", "2i", 0.2091, 0.0687, 0.5432], ["O", "2i", 0.2801, 0.0076, 0.9141], ["O", "2i", 0.3952, 0.3273, 0.0634], ["O", "2i", 0.4257, 0.2563, 0.8192], ["O", "2i", 0.4876, 0.3873, 0.4569], ["N", "2i", 0.0163, 0.1445, 0.064], ["N", "2i", 0.0647, 0.18, 0.2635], ["N", "2i", 0.1313, 0.6189, 0.9396], ["N", "2i", 0.3601, 0.8418, 0.5417], ["N", "2i", 0.4093, 0.8773, 0.7425], ["N", "2i", 0.4313, 0.3565, 0.2621], ["H", "2i", 0.0629, 0.6958, 0.2998], ["H", "2i", 0.0643, 0.2313, 0.6024], ["H", "2i", 0.1225, 0.1363, 0.3695], ["H", "2i", 0.2292, 0.5076, 0.9895], ["H", "2i", 0.3242, 0.1017, 0.8827], ["H", "2i", 0.2975, 0.8846, 0.4375], ["H", "2i", 0.3328, 0.9653, 0.8414], ["H", "2i", 0.3385, 0.4687, 0.2117], ["H", "2i", 0.4394, 0.2715, 0.9036], ["H", "2i", 0.4303, 0.7952, 0.1968]], "relaxed_in": "r²SCAN+rVV10", "starting_structure": "a measured one from the Crystallography Open Database"}, "values": {"electron_mass_mₑ": "over 50", "electron_masses_by_direction_mₑ": {"along a": 24, "at 8° from c": "over 50", "normal to the ac plane": "over 50"}, "electron_mass_within_layers_mₑ": 45, "electron_density_of_states_mass_mₑ": 9.4, "effective_density_of_conduction_states_at_300_K_per_cm3": 7.3e+20, "conduction_bottom_at": "Γ", "distance_to_the_next_conduction_band_of_its_spin_eV": 1.91, "distance_to_the_conduction_bottom_of_the_other_spin_eV": 1.92, "hole_mass_mₑ": "over 50", "hole_masses_by_direction_mₑ": {"at 13° from a": 37, "at 15° from [10−1]": "over 50", "at 7° from the normal to the ac plane": "over 50"}, "hole_mass_within_layers_mₑ": "over 50", "hole_density_of_states_mass_mₑ": 9.7, "effective_density_of_valence_states_at_300_K_per_cm3": 7.6e+20, "valence_top_at": "zone-boundary point k = (0.5, 0.5, 0.5)", "distance_to_the_next_valence_band_of_its_spin_eV": 0.9, "distance_to_the_valence_top_of_the_other_spin_eV": 0.83}, "ground_state": {"method": "r²SCAN+rVV10", "program": "dft", "energy_above_hull_meV_per_atom": 18, "magnetic_order": "ferromagnetic", "kind_of_order_is_decided_in_this_method": false}, "notes_on_the_results": {"notes": ["Electrons, whose edge lies at Γ: 24.2 mₑ along a, 270 at 8° from c and 1500 normal to the ac plane, with a harmonic mean of 66. Within the layers the mass runs from 24.2 mₑ along a to 340 at 7° from [1−1−1], with a harmonic mean of 45.3, or 32.6 with the heavier counted as 50. Their density-of-states mass, that of one band with both spins which would hold as many carriers as all their valleys do, is 9.45 mₑ. At the edge's own wavevector, the next band of its spin lies 1.91 eV higher. Among the states within 0.1 eV of the edge, that vertical distance is no smaller. The other spin's edge lies about 1.92 eV higher.", "Holes, whose edge lies at the zone-boundary point k = (0.5, 0.5, 0.5): 36.8 mₑ at 13° from a, 73 at 15° from [10−1] and 330 at 7° from the normal to the ac plane, with a harmonic mean of 68. Within the layers the mass runs from 37.6 mₑ at 6° from a to 100 along [1−1−1], with a harmonic mean of 55, or 42.9 with the heavier counted as 50. Their density-of-states mass, that of one band with both spins which would hold as many carriers as all their valleys do, is 9.71 mₑ. At the edge's own wavevector, the next band of its spin lies 0.91 eV lower. Among the states within 0.1 eV of the edge, that vertical distance falls to about 0.90 eV. The other spin's edge lies about 0.83 eV lower.", "The gap of these bands, 2.06 eV, is well under HSE06's, 4.53, but HSE06 can overstate the gaps of such compounds, so either may be the nearer.", "The remaining notes are on the crystal's structure and ground state.", "Its volume ends 6% smaller than in the measured structure from which it began. The calculation leaves out thermal and zero-point expansion.", "The magnetic order is undecided, since the lowest states are too close to rank with confidence."]}, "run_times": {"this_property": ["r²SCAN+rVV10 single point with band energies, 4 runs (65 atoms, 96 k-points, spin-polarised): from 78 s (bands at 40 k-points) to 3.5 min (bands at 320 k-points) on 16 vCPUs (AMD EPYC), summing to 9.9 min.", "BoltzTraP2, band interpolation and Boltzmann transport (65 atoms, 2 bands, 52 irreducible k-points): 2 s on 4 vCPUs (AMD EPYC).", "Together these used 2.7 vCPU-hours."]}}